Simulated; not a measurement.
{"formula": "Li2Cu2ZrSe4", "space_group": "C2/m", "property": "Bader charges", "method": {"name": "r²SCAN, with Bader's analysis of the density", "program": "our DFT code", "known_error": "In our tests on over 100 crystals, our DFT code's and VASP's mean charges of an element differed by 0.01 e in the median, and by about 0.3 e at most, in perchlorates, where our DFT code's match a calculation with all the electrons."}, "notes": ["A Bader charge is not an oxidation state: in a salt it's usually smaller, and in an alloy it also counts how the atoms share the space.", "Our own script averages the atoms' charges, and gives any maximum of the density on a bond between two like atoms of a non-metal or metalloid to those atoms.", "The remaining notes are on the crystal's structure and ground state.", "r²SCAN puts Cu's and Ag's filled d levels too high, so such a compound's gap is typically 0.6 to 1.1 eV too narrow, and can close."], "structure": {"cell": {"a": 14.251, "b": 3.823, "c": 7.379, "beta": 119.45}, "sites": [["Li", "4i", 0.1514, 0, 0.5278], ["Cu", "4i", 0.3183, 0, 0.0145], ["Zr", "2a", 0, 0, 0], ["Se", "4i", 0.2213, 0, 0.2236], ["Se", "4i", 0.4938, 0, 0.7351]], "relaxed_in": "r²SCAN", "starting_structure": "a calculated one, made by putting other elements into a structure from the Materials Project or the Crystallography Open Database and relaxing it with the learned potential PET-OMat"}, "values": {"mean_charges_e": {"Li": 0.9, "Cu": 0.36, "Zr": 2.0, "Se": -1.13}, "mean_basin_volumes_Å3": {"Li": 4.1, "Cu": 13.6, "Zr": 13.4, "Se": 31.5}}, "ground_state": {"method": "r²SCAN", "program": "our DFT code", "energy_above_hull_meV_per_atom": 23, "magnetic_order": "none"}, "run_times": {"this_property": ["Our DFT code, r²SCAN single point with Bader charges (9 atoms, 512 k-points): 19 s on 16 vCPUs (Intel Xeon)."]}}